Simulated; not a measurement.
{"formula": "Sc5Ru3", "space_group": "P6_3/mcm", "property": "electric field gradients and quadrupole couplings", "method": {"name": "r²SCAN", "program": "dft", "known_error": "In our tests on 74 crystals, 83 quadrupole couplings of various elements lay typically 10% from the measured ones, and within 25% four times in five, though small ones can be far off."}, "notes": ["The gradients are for atoms at rest. Vzz is the tensor's principal value of largest size. A coupling is the size of eQVzz/h, for the isotope's tabulated quadrupole moment Q (Stone, IAEA, INDC(NDS)-0833, 2021). A site's number counts its element's sites in the structure's order."], "caution": "Some of these results are doubtful; see the notes after them.", "values": {"sites": {"Sc1": {"Vzz_1e21_V_per_m2": 1.43, "asymmetry": 0.0, "Vzz_axis": "along c (towards a neighbouring Sc)", "isotope": "45Sc", "quadrupole_coupling_size_MHz": 7.61, "highest_NQR_line_MHz": 1.63}, "Sc2": {"Vzz_1e21_V_per_m2": 2.0, "asymmetry": 0.03, "Vzz_axis": "at right angles to c (towards a neighbouring Ru)", "isotope": "45Sc", "quadrupole_coupling_size_MHz": 10.7, "highest_NQR_line_MHz": 2.28}, "Ru": {"Vzz_1e21_V_per_m2": -11.0, "asymmetry": 0.06, "isotope": "101Ru", "quadrupole_coupling_size_MHz": 122, "highest_NQR_line_MHz": 36.6}}}, "structure": {"cell": {"a": 7.703, "c": 5.861}, "sites": [["Sc", "4d", "1/3", "2/3", 0], ["Sc", "6g", 0.2588, 0, 0.25], ["Ru", "6g", 0.6029, 0, 0.25]], "relaxed_in": "r²SCAN", "starting_structure": "a calculated one from the Materials Project"}, "ground_state": {"method": "r²SCAN", "program": "dft", "energy_above_hull_meV_per_atom": 93, "magnetic_order": "none"}, "notes_on_the_results": {"notes": ["At Ru, a coarser mesh of k-points may change the gradient by up to a quarter, or by 0.04 × 10²¹ V/m² where it is small.", "The remaining notes are on the crystal's structure and ground state.", "Another structure of this formula, one from Alexandria in space group P4/mmm, lies 92 meV per atom below the crystal."]}, "run_times": {"this_property": ["r²SCAN single point with electric field gradients (16 atoms, 891 k-points): 18 s on 16 vCPUs (Intel Xeon).", "r²SCAN single point with electric field gradients (16 atoms, 441 k-points): 16 s on 4 vCPUs (AMD EPYC).", "Together these used 5.9 vCPU-minutes."]}}